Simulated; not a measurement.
{"formula": "Ag2CdSnS4", "space_group": "Pc", "property": "surface energy and band edges", "of": {"face": "(1 0 -2)", "terminations": ["S, with Cd at 0.60 Å beneath it as cut", "Ag, with S at 0.74 Å and Ag at 1.25 Å beneath it as cut"]}, "method": {"name": "r²SCAN+rVV10 on a slab", "program": "dft"}, "notes": ["The cut breaks 8.1 Ag–S (2.52 to 2.57 Å) and 2.7 Cd–S (2.52 Å) bonds per nm², for the two new faces together.", "The slab's two sides differ, so its energy and stress are their means, and any pair of numbers is in the order of the terminations.", "The slab is bare and stoichiometric. A learned potential (PET-OMat) chose its cut.", "The values leave out spin–orbit coupling.", "The remaining notes are on the crystal's structure and ground state.", "r²SCAN+rVV10 puts Cu's and Ag's filled d levels too high, so such a compound's gap is typically 0.6 to 1.1 eV too narrow, and can close."], "caution": "Some of these results are doubtful; see the notes after them.", "structure": {"cell": {"a": 6.73, "b": 7.037, "c": 10.608, "beta": 129.5}, "sites": [["Ag", "2a", 0, 0.1566, 0], ["Ag", "2a", 0.2629, 0.3293, 0.7515], ["Cd", "2a", 0.7474, 0.324, 0.2448], ["Sn", "2a", 0.4981, 0.1742, 0.4981], ["S", "2a", 0.1353, 0.3306, 0.2552], ["S", "2a", 0.3736, 0.1474, 0.9961], ["S", "2a", 0.6271, 0.3324, 0.7421], ["S", "2a", 0.8579, 0.1781, 0.5]], "relaxed_in": "r²SCAN+rVV10", "starting_structure": "a calculated one from the Open Quantum Materials Database", "slab": {"atoms": 48, "thickness_A": 15.6, "surface_cell": {"a": 7.04, "b": 10.59, "gamma": 90.0}}}, "values": {"mean_surface_energy_J_per_m2": null, "ionisation_energy_eV": null, "electron_affinity_eV": null}, "ground_state": {"method": "r²SCAN+rVV10", "program": "dft", "energy_above_hull_meV_per_atom": 6, "magnetic_order": "none"}, "notes_on_the_results": {"notes": ["As cut, the slab seems to have an electric field inside, from a polar cut or from charge that passes between its sides, and it wasn't relaxed. Another termination of this face needn't have one. Such a field tilts a slab's levels, and makes its energy depend on its thickness. So its figures are unreliable, and none is given as a value."], "on_the_method": {"known_error": "None applies, since it gives no value."}}, "run_times": {"this_property": ["The learned potential PET-OMat, first guess at the structure, which DFT may not use (16 atoms): 16 s on 4 vCPUs (AMD EPYC).", "The learned potential PET-OMat, screening and relaxations of candidate slabs, 5 runs (at most 128 atoms): from 27 s (1 face) to 8.1 min (16 faces) on 16 vCPUs, summing to 15 min.", "r²SCAN+rVV10 relaxation in a fixed cell, 2 runs (12 k-points, cell with vacuum, 5 steps): 35 s (32 atoms) and 60 s (48 atoms) on 16 vCPUs (AMD EPYC).", "r²SCAN+rVV10 single point, 25 runs: from 13 s (16 atoms, 100 k-points) to 3.4 min (48 atoms, 72 k-points, cell with vacuum) on 16 vCPUs (AMD EPYC), summing to 30 min.", "r²SCAN+rVV10 single point (32 atoms, 6 k-points, cell with vacuum): 36 s on 4 vCPUs (AMD EPYC).", "r²SCAN+rVV10 single point with band energies (48 atoms, 20 k-points, bands at 20 k-points, cell with vacuum): 93 s on 16 vCPUs (AMD EPYC).", "r²SCAN+rVV10 single point with band energies (16 atoms, 54 k-points, bands at 1 k-point): 26 s on 4 vCPUs (AMD EPYC).", "HSE06 single point (16 atoms, 54 k-points): 37 s on 32 vCPUs (AMD EPYC).", "HSE06 single point (32 atoms, 6 k-points, cell with vacuum): 99 s on 16 vCPUs (AMD EPYC).", "Together these used 14 vCPU-hours.", "These runs were for 8 cuts of its faces together."]}}